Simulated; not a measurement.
{"formula": "BaPdSe2", "space_group": "Cmcm", "property": "infrared spectrum", "method": {"name": "r²SCAN+rVV10, from the harmonic vibrations at Γ and the Born charges, with the response to a field in r²SCAN", "program": "dft", "known_error": "In our tests of r²SCAN on 200 measured infrared and Raman lines of 41 crystals, half of the frequencies were within 1.6% and nine in ten within 7%, soft ones worst, but no intensity was compared with a measurement."}, "notes": ["By symmetry, the optical modes are 3Ag + 3B1g + B2g + 2B3g, seen in Raman spectra alone; 3B1u + 4B2u + 3B3u, seen in infrared spectra alone; and 2Au, seen in neither.", "Only a few kinds of bond are examined in naming a mode's motion, so it may also stretch others.", "The lines are at their harmonic, transverse frequencies. Stability away from Γ wasn't calculated. Intensities are areas, averaged over directions and for a mole of the formula as it's written. A relative one has the largest as 100, and is null where symmetry forbids the line. Brackets give the direction of the field that is absorbed. Only the main shares of the kinetic energy are given."], "caution": "Some of these results are doubtful; see the notes after them.", "values": {"infrared_active_lines": 10, "strongest_line_cm-1": null}, "structure": {"cell": {"a": 7.083, "b": 11.057, "c": 5.739}, "sites": [["Ba", "4c", 0, 0.3513, 0.25], ["Pd", "4a", 0, 0, 0], ["Se", "8g", 0.2401, 0.1004, 0.25]], "relaxed_in": "r²SCAN+rVV10", "starting_structure": "a calculated one from the Alexandria database"}, "ground_state": {"method": "r²SCAN+rVV10", "program": "dft", "energy_above_hull_meV_per_atom": 32, "magnetic_order": "none"}, "notes_on_the_results": {"notes": ["In r²SCAN+rVV10 the least direct gap is only 0.23 eV, under our limit of 0.3 eV, below which the response to a field may not be converged. So the spectrum's numbers are only as calculated, and none but the number of lines counts as a value.", "The second strongest line, at 206 cm⁻¹, is 85% as strong as the strongest, so a small error could make them change places.", "The Born charges, as means over directions and each element's atoms, are 3.07 for Ba, 0.58 for Pd and −1.83 for Se. A line's dipole needn't follow from the mean Born charges, since their principal values run from −0.43 to 1.18 for Pd and from −2.54 to −0.89 for Se.", "The remaining notes are on the crystal's structure and ground state.", "In r²SCAN+rVV10, a gap as narrow as this crystal's is often half the real one, or less."]}, "run_times": {"this_property": ["r²SCAN+rVV10 finite-difference Γ-point phonons with their ground state, 2 runs (8 atoms): 56 s (192 k-points) and 3.1 min (672 k-points) on 16 vCPUs.", "r²SCAN DFPT permittivity and Born charges with their ground state (8 atoms, 192 k-points, further k-points of its own for the field's response): 48 s on 16 vCPUs (AMD EPYC).", "Together these used 78 vCPU-minutes."]}}